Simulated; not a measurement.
{"material": "amorphous B₀.₈Zn₀.₂O₁.₄ on GaN", "family": "amorphous insulators on GaN and silicon carbide", "design": {"channel": "GaN", "host": "B", "guest": "Zn", "share": 0.2, "nitrogen": 0}, "what": "one periodic stack of amorphous B₀.₈Zn₀.₂O₁.₄ and GaN(0001), with two interfaces", "formula": "Ga120Zn12B48H18N120O93", "method": "Quenched from the melt with the learned potential PET-MAD, and partly relaxed in r²SCAN with the channel's inner planes held. The barriers use this stack's line-up, HSE06 edges for the channel, and dielectric-dependent PBE0 edges for the vibrating glass. The channel is two mirrored halves, whose backs are capped with hydrogen and face each other across a gap.", "check_against_measurements": {"summary": "Barriers for holes were compared with 18 photoemission values from three groups, mostly of simple oxides on GaN. A change of insulator within one group's values was 0.63 eV off, against 1.03 eV for predicting no change, but among the metal oxides alone it was hardly better than predicting no change. Barriers for electrons failed the same check (1.6 eV off, no better than no change), and oxynitrides, the interface's own dipole and the other properties are unchecked.", "properties": {"barrier for holes": {"bar": "missed, with an error in a change of 0.63 eV, where 0.5 was allowed and predicting no change gives 1.03", "least_change_taken_as_resolved": "0.65 eV"}}, "failed": {"barrier for electrons": "an error in a change of 1.63 eV, against a bar of 0.50 and 1.60 for predicting no change"}}, "known_limit": "Against 12 measured cases on GaN and SiC, ten of this method's conduction edges were within about 0.8 eV, as often high as low. MgO's was about 3 eV too low, and that of an oxide of Al and Ti 1.5 eV too high. So a change in the barrier for electrons between insulators was no better than predicting none.", "caveats": ["By our own rule, a cell is partly crystallised if its cations' strongest Bragg peak is over half a perfect crystal's. Glassy ones have 0.15 to 0.4 of it, and some lie between.", "The hybrid's gaps of these glasses can miss those of real films by about 2 eV either way. Silica's is 9.9 eV against a measured 8.9 (Afanas'ev and Stesmans, 2000), and MgO's barriers on GaN are 2.3 eV for holes and 0.1 for electrons, against a measured 1.2 and 2.8 (Supardan and colleagues, 2019)."], "quench_ps": 14.1, "partly_crystallised": false, "strongest_bragg_peak_of_the_cations": 0.142, "barriers_ev": {"electrons": 3.598, "holes": 1.702}, "r2scan_gap_at_one_k_point_ev": 1.211, "largest_force_left_ev_angstrom": 0.45, "structure_from_learned_potential": {"lattice_angstrom": [[9.567, 5.524, 0.0], [-9.567, 5.524, 0.0], [0.0, 0.0, 48.324]], "sites_fractional": [["Ga", 1.0, 0.4963, 0.5797], ["Ga", 0.1665, 0.8347, 0.5822], ["Ga", 0.9974, 0.0002, 0.5804], ["Ga", 0.1639, 0.3363, 0.5801], ["Ga", 0.3362, 0.6666, 0.5793], ["Ga", 0.3338, 0.1777, 0.5823], ["Ga", 0.5129, 0.5042, 0.5775], ["Ga", 0.6657, 0.8361, 0.5799], ["Ga", 0.4962, 0.9941, 0.581], ["Ga", 0.6666, 0.3214, 0.5828], ["Ga", 0.8316, 0.6637, 0.5801], ["Ga", 0.8327, 0.1687, 0.5787], ["N", 0.1682, 0.6684, 0.5681], ["N", 0.3311, 0.0052, 0.5696], ["N", 0.1643, 0.1688, 0.5678], ["N", 0.3383, 0.4982, 0.5676], ["N", 0.4983, 0.8311, 0.565], ["N", 0.5062, 0.333, 0.5677], ["N", 0.6737, 0.6739, 0.5661], ["N", 0.833, 0.0012, 0.5672], ["N", 0.6602, 0.1581, 0.5662], ["N", 0.8313, 0.4945, 0.5684], ["N", 0.9991, 0.8313, 0.5681], ["N", 0.0018, 0.3347, 0.5655], ["Ga", 0.1673, 0.6675, 0.5272], ["Ga", 0.3334, 0.0009, 0.528], ["Ga", 0.1666, 0.167, 0.5272], ["Ga", 0.3337, 0.4998, 0.5268], ["Ga", 0.5001, 0.8336, 0.526], ["Ga", 0.5011, 0.332, 0.5271], ["Ga", 0.6681, 0.6686, 0.5261], ["Ga", 0.8331, 0.0001, 0.5268], ["Ga", 0.6652, 0.1653, 0.5267], ["Ga", 0.8324, 0.4983, 0.5274], ["Ga", 0.0001, 0.833, 0.5273], ["Ga", 0.0004, 0.3335, 0.526], ["N", 0.0, 0.5, 0.5136], ["N", 0.1667, 0.8333, 0.5136], ["N", 0.0, 0.0, 0.5136], ["N", 0.1667, 0.3333, 0.5136], ["N", 0.3333, 0.6667, 0.5136], ["N", 0.3333, 0.1667, 0.5136], ["N", 0.5, 0.5, 0.5136], ["N", 0.6667, 0.8333, 0.5136], ["N", 0.5, 0.0, 0.5136], ["N", 0.6667, 0.3333, 0.5136], ["N", 0.8333, 0.6667, 0.5136], ["N", 0.8333, 0.1667, 0.5136], ["Ga", 0.0, 0.5, 0.4731], ["Ga", 0.1667, 0.8333, 0.4731], ["Ga", 0.0, 0.0, 0.4731], ["Ga", 0.1667, 0.3333, 0.4731], ["Ga", 0.3333, 0.6667, 0.4731], ["Ga", 0.3333, 0.1667, 0.4731], ["Ga", 0.5, 0.5, 0.4731], ["Ga", 0.6667, 0.8333, 0.4731], ["Ga", 0.5, 0.0, 0.4731], ["Ga", 0.6667, 0.3333, 0.4731], ["Ga", 0.8333, 0.6667, 0.4731], ["Ga", 0.8333, 0.1667, 0.4731], ["N", 0.1667, 0.6667, 0.4599], ["N", 0.3333, 1.0, 0.4599], ["N", 0.1667, 0.1667, 0.4599], ["N", 0.3333, 0.5, 0.4599], ["N", 0.5, 0.8333, 0.4599], ["N", 0.5, 0.3333, 0.4599], ["N", 0.6667, 0.6667, 0.4599], ["N", 0.8333, 1.0, 0.4599], ["N", 0.6667, 0.1667, 0.4599], ["N", 0.8333, 0.5, 0.4599], ["N", 0.0, 0.8333, 0.4599], ["N", 1.0, 0.3333, 0.4599], ["Ga", 0.1667, 0.6667, 0.4194], ["Ga", 0.3333, 1.0, 0.4194], ["Ga", 0.1667, 0.1667, 0.4194], ["Ga", 0.3333, 0.5, 0.4194], ["Ga", 0.5, 0.8333, 0.4194], ["Ga", 0.5, 0.3333, 0.4194], ["Ga", 0.6667, 0.6667, 0.4194], ["Ga", 0.8333, 1.0, 0.4194], ["Ga", 0.6667, 0.1667, 0.4194], ["Ga", 0.8333, 0.5, 0.4194], ["Ga", 0.0, 0.8333, 0.4194], ["Ga", 1.0, 0.3333, 0.4194], ["N", 0.0, 0.5, 0.4061], ["N", 0.1667, 0.8333, 0.4061], ["N", 0.0, 0.0, 0.4061], ["N", 0.1667, 0.3333, 0.4061], ["N", 0.3333, 0.6667, 0.4061], ["N", 0.3333, 0.1667, 0.4061], ["N", 0.5, 0.5, 0.4061], ["N", 0.6667, 0.8333, 0.4061], ["N", 0.5, 0.0, 0.4061], ["N", 0.6667, 0.3333, 0.4061], ["N", 0.8333, 0.6667, 0.4061], ["N", 0.8333, 0.1667, 0.4061], ["Ga", 0.0, 0.5, 0.3656], ["Ga", 0.1667, 0.8333, 0.3656], ["Ga", 0.0, 0.0, 0.3656], ["Ga", 0.1667, 0.3333, 0.3656], ["Ga", 0.3333, 0.6667, 0.3656], ["Ga", 0.3333, 0.1667, 0.3656], ["Ga", 0.5, 0.5, 0.3656], ["Ga", 0.6667, 0.8333, 0.3656], ["Ga", 0.5, 0.0, 0.3656], ["Ga", 0.6667, 0.3333, 0.3656], ["Ga", 0.8333, 0.6667, 0.3656], ["Ga", 0.8333, 0.1667, 0.3656], ["N", 0.1667, 0.6667, 0.3524], ["N", 0.3333, 1.0, 0.3524], ["N", 0.1667, 0.1667, 0.3524], ["N", 0.3333, 0.5, 0.3524], ["N", 0.5, 0.8333, 0.3524], ["N", 0.5, 0.3333, 0.3524], ["N", 0.6667, 0.6667, 0.3524], ["N", 0.8333, 1.0, 0.3524], ["N", 0.6667, 0.1667, 0.3524], ["N", 0.8333, 0.5, 0.3524], ["N", 0.0, 0.8333, 0.3524], ["N", 1.0, 0.3333, 0.3524], ["H", 0.3333, 1.0, 0.3313], ["H", 0.1667, 0.1667, 0.3313], ["H", 0.3333, 0.5, 0.3313], ["H", 0.5, 0.8333, 0.3313], ["H", 0.6667, 0.6667, 0.3313], ["H", 0.6667, 0.1667, 0.3313], ["H", 0.8333, 0.5, 0.3313], ["H", 0.0, 0.8333, 0.3313], ["H", 1.0, 0.3333, 0.3313], ["Ga", 0.9816, 0.4824, 0.9986], ["Ga", 0.1631, 0.8339, 0.0003], ["Ga", 0.9936, 0.0023, 0.0068], ["Ga", 0.1698, 0.3376, 0.0005], ["Ga", 0.3302, 0.6715, 0.0], ["Ga", 0.3254, 0.1582, 0.0004], ["Ga", 0.4922, 0.4981, 0.0015], ["Ga", 0.6656, 0.8373, 0.0024], ["Ga", 0.4979, 0.0005, 0.0017], ["Ga", 0.661, 0.3317, 0.999], ["Ga", 0.824, 0.6645, 0.9999], ["Ga", 0.839, 0.175, 0.9973], ["N", 0.155, 0.6593, 0.0105], ["N", 0.3298, 0.9965, 0.0148], ["N", 0.1638, 0.1673, 0.0139], ["N", 0.3313, 0.5071, 0.014], ["N", 0.4959, 0.8322, 0.0139], ["N", 0.4922, 0.3293, 0.0123], ["N", 0.6598, 0.6656, 0.0134], ["N", 0.8284, 0.0003, 0.0158], ["N", 0.6672, 0.1667, 0.0125], ["N", 0.8271, 0.5011, 0.0129], ["N", 0.9933, 0.8318, 0.0126], ["N", 0.0043, 0.3318, 0.014], ["Ga", 0.1646, 0.6646, 0.0528], ["Ga", 0.3334, 0.9999, 0.0544], ["Ga", 0.1678, 0.1684, 0.0546], ["Ga", 0.333, 0.5013, 0.0541], ["Ga", 0.4991, 0.833, 0.0542], ["Ga", 0.4997, 0.3326, 0.0534], ["Ga", 0.666, 0.6666, 0.0539], ["Ga", 0.8317, 0.0007, 0.0553], ["Ga", 0.6679, 0.1669, 0.0531], ["Ga", 0.8327, 0.4998, 0.0534], ["Ga", 0.9991, 0.8318, 0.0542], ["Ga", 0.0002, 0.3325, 0.0537], ["N", 0.0, 0.5, 0.067], ["N", 0.1667, 0.8333, 0.067], ["N", 0.0, 0.0, 0.067], ["N", 0.1667, 0.3333, 0.067], ["N", 0.3333, 0.6667, 0.067], ["N", 0.3333, 0.1667, 0.067], ["N", 0.5, 0.5, 0.067], ["N", 0.6667, 0.8333, 0.067], ["N", 0.5, 0.0, 0.067], ["N", 0.6667, 0.3333, 0.067], ["N", 0.8333, 0.6667, 0.067], ["N", 0.8333, 0.1667, 0.067], ["Ga", 0.0, 0.5, 0.1075], ["Ga", 0.1667, 0.8333, 0.1075], ["Ga", 0.0, 0.0, 0.1075], ["Ga", 0.1667, 0.3333, 0.1075], ["Ga", 0.3333, 0.6667, 0.1075], ["Ga", 0.3333, 0.1667, 0.1075], ["Ga", 0.5, 0.5, 0.1075], ["Ga", 0.6667, 0.8333, 0.1075], ["Ga", 0.5, 0.0, 0.1075], ["Ga", 0.6667, 0.3333, 0.1075], ["Ga", 0.8333, 0.6667, 0.1075], ["Ga", 0.8333, 0.1667, 0.1075], ["N", 0.1667, 0.6667, 0.1207], ["N", 0.3333, 1.0, 0.1207], ["N", 0.1667, 0.1667, 0.1207], ["N", 0.3333, 0.5, 0.1207], ["N", 0.5, 0.8333, 0.1207], ["N", 0.5, 0.3333, 0.1207], ["N", 0.6667, 0.6667, 0.1207], ["N", 0.8333, 1.0, 0.1207], ["N", 0.6667, 0.1667, 0.1207], ["N", 0.8333, 0.5, 0.1207], ["N", 0.0, 0.8333, 0.1207], ["N", 1.0, 0.3333, 0.1207], ["Ga", 0.1667, 0.6667, 0.1612], ["Ga", 0.3333, 1.0, 0.1612], ["Ga", 0.1667, 0.1667, 0.1612], ["Ga", 0.3333, 0.5, 0.1612], ["Ga", 0.5, 0.8333, 0.1612], ["Ga", 0.5, 0.3333, 0.1612], ["Ga", 0.6667, 0.6667, 0.1612], ["Ga", 0.8333, 1.0, 0.1612], ["Ga", 0.6667, 0.1667, 0.1612], ["Ga", 0.8333, 0.5, 0.1612], ["Ga", 0.0, 0.8333, 0.1612], ["Ga", 1.0, 0.3333, 0.1612], ["N", 0.0, 0.5, 0.1745], ["N", 0.1667, 0.8333, 0.1745], ["N", 0.0, 0.0, 0.1745], ["N", 0.1667, 0.3333, 0.1745], ["N", 0.3333, 0.6667, 0.1745], ["N", 0.3333, 0.1667, 0.1745], ["N", 0.5, 0.5, 0.1745], ["N", 0.6667, 0.8333, 0.1745], ["N", 0.5, 0.0, 0.1745], ["N", 0.6667, 0.3333, 0.1745], ["N", 0.8333, 0.6667, 0.1745], ["N", 0.8333, 0.1667, 0.1745], ["Ga", 0.0, 0.5, 0.215], ["Ga", 0.1667, 0.8333, 0.215], ["Ga", 0.0, 0.0, 0.215], ["Ga", 0.1667, 0.3333, 0.215], ["Ga", 0.3333, 0.6667, 0.215], ["Ga", 0.3333, 0.1667, 0.215], ["Ga", 0.5, 0.5, 0.215], ["Ga", 0.6667, 0.8333, 0.215], ["Ga", 0.5, 0.0, 0.215], ["Ga", 0.6667, 0.3333, 0.215], ["Ga", 0.8333, 0.6667, 0.215], ["Ga", 0.8333, 0.1667, 0.215], ["N", 0.1667, 0.6667, 0.2282], ["N", 0.3333, 1.0, 0.2282], ["N", 0.1667, 0.1667, 0.2282], ["N", 0.3333, 0.5, 0.2282], ["N", 0.5, 0.8333, 0.2282], ["N", 0.5, 0.3333, 0.2282], ["N", 0.6667, 0.6667, 0.2282], ["N", 0.8333, 1.0, 0.2282], ["N", 0.6667, 0.1667, 0.2282], ["N", 0.8333, 0.5, 0.2282], ["N", 0.0, 0.8333, 0.2282], ["N", 1.0, 0.3333, 0.2282], ["H", 0.3333, 1.0, 0.2493], ["H", 0.1667, 0.1667, 0.2493], ["H", 0.3333, 0.5, 0.2493], ["H", 0.5, 0.8333, 0.2493], ["H", 0.6667, 0.6667, 0.2493], ["H", 0.6667, 0.1667, 0.2493], ["H", 0.8333, 0.5, 0.2493], ["H", 0.0, 0.8333, 0.2493], ["H", 1.0, 0.3333, 0.2493], ["O", 0.6526, 0.495, 0.656], ["O", 0.9563, 0.0296, 0.9058], ["O", 0.3427, 0.3506, 0.9254], ["O", 0.4329, 0.6899, 0.872], ["Zn", 0.8354, 0.0092, 0.78], ["B", 0.277, 0.6336, 0.9346], ["B", 0.4317, 0.6071, 0.8938], ["O", 0.9767, 0.0517, 0.8115], ["O", 0.3316, 0.1799, 0.7984], ["B", 0.3408, 0.1054, 0.7771], ["O", 0.3303, 0.2674, 0.6166], ["O", 0.1717, 0.8627, 0.963], ["O", 0.7495, 0.2675, 0.7059], ["B", 0.7361, 0.6689, 0.8448], ["O", 0.2807, 0.05, 0.6319], ["O", 0.609, 0.7949, 0.7165], ["B", 0.5915, 0.2373, 0.7778], ["O", 0.7777, 0.6632, 0.9621], ["B", 0.9224, 0.0939, 0.8857], ["O", 0.5339, 0.9582, 0.7105], ["Zn", 0.3743, 0.4903, 0.6283], ["O", 0.4666, 0.1329, 0.7659], ["O", 0.7675, 0.2515, 0.927], ["Zn", 0.094, 0.0126, 0.739], ["O", 0.5811, 0.651, 0.9057], ["Zn", 0.1066, 0.3005, 0.7686], ["O", 0.8532, 0.0913, 0.9653], ["B", 0.2634, 0.7395, 0.8091], ["B", 0.1105, 0.4718, 0.6304], ["B", 0.8494, 0.292, 0.7775], ["B", 0.6348, 0.2783, 0.7013], ["O", 0.6842, 0.936, 0.6773], ["B", 0.6919, 0.826, 0.8197], ["O", 0.5856, 0.3269, 0.7962], ["O", 0.9351, 0.4292, 0.785], ["B", 0.3298, 0.9555, 0.9069], ["B", 0.9098, 0.0309, 0.836], ["O", 0.4622, 0.2968, 0.8394], ["O", 0.2564, 0.2026, 0.6638], ["O", 0.136, 0.8109, 0.621], ["O", 0.105, 0.8684, 0.8294], ["O", 0.7941, 0.7544, 0.7272], ["O", 0.6756, 0.8456, 0.7936], ["O", 0.1445, 0.2909, 0.6938], ["O", 0.0256, 0.5133, 0.6183], ["B", 0.0047, 0.5773, 0.6939], ["O", 0.9341, 0.8983, 0.7641], ["O", 0.3544, 0.7266, 0.9584], ["O", 0.9763, 0.9199, 0.6623], ["B", 0.9435, 0.9926, 0.6425], ["O", 0.3389, 0.8576, 0.7954], ["Zn", 0.068, 0.9484, 0.7984], ["O", 0.862, 0.7216, 0.8333], ["B", 0.0294, 0.5958, 0.9261], ["O", 0.8427, 0.2292, 0.6136], ["O", 0.8751, 0.063, 0.6485], ["O", 0.8487, 0.1614, 0.8919], ["Zn", 0.6073, 0.6736, 0.9455], ["O", 0.1103, 0.1961, 0.7395], ["B", 0.6717, 0.5527, 0.6306], ["Zn", 0.9743, 0.6437, 0.6387], ["O", 0.2855, 0.2186, 0.8846], ["O", 0.3526, 0.5991, 0.9186], ["Zn", 0.1354, 0.0693, 0.903], ["B", 0.4034, 0.8685, 0.9486], ["B", 0.0782, 0.503, 0.7922], ["O", 0.6629, 0.3266, 0.9612], ["O", 0.6313, 0.8425, 0.6172], ["B", 0.4561, 0.0208, 0.7064], ["O", 0.999, 0.9979, 0.6176], ["B", 0.4561, 0.3043, 0.8092], ["B", 0.7517, 0.0441, 0.6589], ["O", 0.163, 0.4486, 0.7915], ["O", 0.6701, 0.8515, 0.9634], ["B", 0.6453, 0.5066, 0.6839], ["B", 0.3368, 0.4022, 0.9506], ["B", 0.317, 0.6828, 0.8591], ["O", 0.9251, 0.589, 0.6752], ["Zn", 0.2892, 0.8513, 0.7584], ["O", 0.3182, 0.4484, 0.6669], ["O", 0.0117, 0.65, 0.853], ["O", 0.1993, 0.6338, 0.8757], ["B", 0.8902, 0.318, 0.7089], ["B", 0.2332, 0.9911, 0.9515], ["B", 0.8293, 0.7664, 0.7549], ["B", 0.2371, 0.3057, 0.6749], ["O", 0.7108, 0.2399, 0.7707], ["O", 0.8984, 0.2012, 0.7757], ["B", 0.29, 0.1755, 0.6379], ["B", 0.7703, 0.3102, 0.9522], ["O", 0.2414, 0.9928, 0.9218], ["B", 0.2431, 0.5183, 0.6755], ["B", 0.8315, 0.6284, 0.94], ["Zn", 0.6083, 0.5629, 0.7879], ["B", 0.2113, 0.9132, 0.6405], ["O", 0.7707, 0.926, 0.8395], ["O", 0.383, 0.4637, 0.8817], ["O", 0.004, 0.6057, 0.8994], ["O", 0.4769, 0.9804, 0.9642], ["O", 0.6974, 0.1286, 0.6523], ["B", 0.3357, 0.3424, 0.8974], ["Zn", 0.3817, 0.1388, 0.8599], ["B", 0.0408, 0.1918, 0.713], ["O", 0.4656, 0.4999, 0.963], ["B", 0.0149, 0.9585, 0.6888], ["O", 0.9374, 0.6002, 0.9452], ["B", 0.7748, 0.1424, 0.9155], ["O", 0.6486, 0.2658, 0.6197], ["Zn", 0.4391, 0.4661, 0.8432], ["O", 0.5562, 0.5318, 0.6158], ["O", 0.9749, 0.1073, 0.8592], ["B", 0.075, 0.6307, 0.8747], ["O", 0.6923, 0.5938, 0.8691], ["O", 0.8039, 0.6244, 0.6188], ["O", 0.2714, 0.6935, 0.7409], ["O", 0.1338, 0.699, 0.703], ["O", 0.2169, 0.8728, 0.6664], ["O", 0.9854, 0.4605, 0.7082], ["O", 0.7019, 0.008, 0.9268], ["O", 0.1287, 0.6384, 0.801], ["O", 0.2173, 0.9935, 0.767], ["B", 0.1928, 0.8673, 0.6948], ["B", 0.6776, 0.7208, 0.7121], ["B", 0.6089, 0.8989, 0.7011], ["O", 0.3852, 0.6767, 0.6177], ["O", 0.6355, 0.4036, 0.7008], ["O", 0.5051, 0.1585, 0.7009], ["O", 0.9847, 0.044, 0.7036], ["O", 0.0889, 0.9056, 0.7037], ["O", 0.2139, 0.3559, 0.9636], ["B", 0.7285, 0.2085, 0.6282], ["O", 0.3652, 0.9935, 0.8811], ["O", 0.2807, 0.1156, 0.9639], ["O", 0.4471, 0.434, 0.8047], ["B", 0.9991, 0.7491, 0.8383], ["O", 0.1376, 0.5827, 0.9366], ["O", 0.3675, 0.8706, 0.9215], ["B", 0.4969, 0.8178, 0.6187], ["O", 0.3137, 0.9381, 0.7122], ["O", 0.7738, 0.6575, 0.7719], ["B", 0.7451, 0.9865, 0.9515], ["O", 0.2835, 0.5948, 0.6986], ["O", 0.3254, 0.7181, 0.8327], ["O", 0.4615, 0.9198, 0.6165], ["O", 0.628, 0.6142, 0.6935], ["B", 0.6842, 0.6251, 0.8959], ["O", 0.1448, 0.514, 0.6577], ["O", 0.7785, 0.6264, 0.9144], ["O", 0.9282, 0.2223, 0.7152], ["O", 0.8843, 0.3482, 0.97], ["O", 0.6349, 0.6849, 0.8307], ["B", 0.2325, 0.6615, 0.7154], ["O", 0.1683, 0.4021, 0.6172]]}, "structure_after_r2scan": {"lattice_angstrom": [[9.567, 5.524, 0.0], [-9.567, 5.524, 0.0], [0.0, 0.0, 48.324]], "sites_fractional": [["Ga", 0.0015, 0.4976, 0.5805], ["Ga", 0.1672, 0.8361, 0.5814], ["Ga", 0.9992, 0.0025, 0.5802], ["Ga", 0.1666, 0.3383, 0.5809], ["Ga", 0.338, 0.6683, 0.5794], ["Ga", 0.3349, 0.1791, 0.5821], ["Ga", 0.5143, 0.5051, 0.5783], ["Ga", 0.6674, 0.838, 0.5796], ["Ga", 0.497, 0.9958, 0.5808], ["Ga", 0.6679, 0.3237, 0.5828], ["Ga", 0.8331, 0.6652, 0.5806], ["Ga", 0.8343, 0.1708, 0.579], ["N", 0.1697, 0.6695, 0.568], ["N", 0.3323, 0.0069, 0.5693], ["N", 0.166, 0.171, 0.5676], ["N", 0.3405, 0.5, 0.5678], ["N", 0.4995, 0.8326, 0.5649], ["N", 0.5077, 0.3347, 0.5676], ["N", 0.6747, 0.6748, 0.5663], ["N", 0.8344, 0.0035, 0.5671], ["N", 0.6616, 0.1599, 0.5663], ["N", 0.8334, 0.4965, 0.5685], ["N", 0.9992, 0.833, 0.5679], ["N", 0.0044, 0.3367, 0.5659], ["Ga", 0.1673, 0.6673, 0.5273], ["Ga", 0.3336, 0.0013, 0.528], ["Ga", 0.1667, 0.1676, 0.5273], ["Ga", 0.3339, 0.4998, 0.5271], ["Ga", 0.5001, 0.8337, 0.526], ["Ga", 0.5014, 0.3326, 0.5272], ["Ga", 0.6683, 0.6686, 0.5264], ["Ga", 0.8333, 0.0006, 0.5269], ["Ga", 0.6654, 0.1656, 0.5268], ["Ga", 0.8328, 0.4987, 0.5277], ["Ga", 0.9997, 0.8331, 0.5273], ["Ga", 0.0009, 0.3339, 0.5264], ["N", 0.0, 0.5, 0.5136], ["N", 0.1667, 0.8333, 0.5136], ["N", 0.0, 0.0, 0.5136], ["N", 0.1667, 0.3333, 0.5136], ["N", 0.3333, 0.6667, 0.5136], ["N", 0.3333, 0.1667, 0.5136], ["N", 0.5, 0.5, 0.5136], ["N", 0.6667, 0.8333, 0.5136], ["N", 0.5, 0.0, 0.5136], ["N", 0.6667, 0.3333, 0.5136], ["N", 0.8333, 0.6667, 0.5136], ["N", 0.8333, 0.1667, 0.5136], ["Ga", 0.0, 0.5, 0.4731], ["Ga", 0.1667, 0.8333, 0.4731], ["Ga", 0.0, 0.0, 0.4731], ["Ga", 0.1667, 0.3333, 0.4731], ["Ga", 0.3333, 0.6667, 0.4731], ["Ga", 0.3333, 0.1667, 0.4731], ["Ga", 0.5, 0.5, 0.4731], ["Ga", 0.6667, 0.8333, 0.4731], ["Ga", 0.5, 0.0, 0.4731], ["Ga", 0.6667, 0.3333, 0.4731], ["Ga", 0.8333, 0.6667, 0.4731], ["Ga", 0.8333, 0.1667, 0.4731], ["N", 0.1667, 0.6667, 0.4599], ["N", 0.3333, 1.0, 0.4599], ["N", 0.1667, 0.1667, 0.4599], ["N", 0.3333, 0.5, 0.4599], ["N", 0.5, 0.8333, 0.4599], ["N", 0.5, 0.3333, 0.4599], ["N", 0.6667, 0.6667, 0.4599], ["N", 0.8333, 1.0, 0.4599], ["N", 0.6667, 0.1667, 0.4599], ["N", 0.8333, 0.5, 0.4599], ["N", 0.0, 0.8333, 0.4599], ["N", 1.0, 0.3333, 0.4599], ["Ga", 0.1667, 0.6667, 0.4194], ["Ga", 0.3333, 1.0, 0.4194], ["Ga", 0.1667, 0.1667, 0.4194], ["Ga", 0.3333, 0.5, 0.4194], ["Ga", 0.5, 0.8333, 0.4194], ["Ga", 0.5, 0.3333, 0.4194], ["Ga", 0.6667, 0.6667, 0.4194], ["Ga", 0.8333, 1.0, 0.4194], ["Ga", 0.6667, 0.1667, 0.4194], ["Ga", 0.8333, 0.5, 0.4194], ["Ga", 0.0, 0.8333, 0.4194], ["Ga", 1.0, 0.3333, 0.4194], ["N", 0.0, 0.5, 0.4061], ["N", 0.1667, 0.8333, 0.4061], ["N", 0.0, 0.0, 0.4061], ["N", 0.1667, 0.3333, 0.4061], ["N", 0.3333, 0.6667, 0.4061], ["N", 0.3333, 0.1667, 0.4061], ["N", 0.5, 0.5, 0.4061], ["N", 0.6667, 0.8333, 0.4061], ["N", 0.5, 0.0, 0.4061], ["N", 0.6667, 0.3333, 0.4061], ["N", 0.8333, 0.6667, 0.4061], ["N", 0.8333, 0.1667, 0.4061], ["Ga", 0.0, 0.5, 0.3656], ["Ga", 0.1667, 0.8333, 0.3656], ["Ga", 0.0, 0.0, 0.3656], ["Ga", 0.1667, 0.3333, 0.3656], ["Ga", 0.3333, 0.6667, 0.3656], ["Ga", 0.3333, 0.1667, 0.3656], ["Ga", 0.5, 0.5, 0.3656], ["Ga", 0.6667, 0.8333, 0.3656], ["Ga", 0.5, 0.0, 0.3656], ["Ga", 0.6667, 0.3333, 0.3656], ["Ga", 0.8333, 0.6667, 0.3656], ["Ga", 0.8333, 0.1667, 0.3656], ["N", 0.1667, 0.6667, 0.3524], ["N", 0.3333, 1.0, 0.3524], ["N", 0.1667, 0.1667, 0.3524], ["N", 0.3333, 0.5, 0.3524], ["N", 0.5, 0.8333, 0.3524], ["N", 0.5, 0.3333, 0.3524], ["N", 0.6667, 0.6667, 0.3524], ["N", 0.8333, 1.0, 0.3524], ["N", 0.6667, 0.1667, 0.3524], ["N", 0.8333, 0.5, 0.3524], ["N", 0.0, 0.8333, 0.3524], ["N", 1.0, 0.3333, 0.3524], ["H", 0.3333, 1.0, 0.3313], ["H", 0.1667, 0.1667, 0.3313], ["H", 0.3333, 0.5, 0.3313], ["H", 0.5, 0.8333, 0.3313], ["H", 0.6667, 0.6667, 0.3313], ["H", 0.6667, 0.1667, 0.3313], ["H", 0.8333, 0.5, 0.3313], ["H", 0.0, 0.8333, 0.3313], ["H", 1.0, 0.3333, 0.3313], ["Ga", 0.9834, 0.4804, 0.9984], ["Ga", 0.1631, 0.8347, 0.9998], ["Ga", 0.9897, 0.0106, 0.9996], ["Ga", 0.1745, 0.3385, 0.0001], ["Ga", 0.3331, 0.6725, 0.9999], ["Ga", 0.3224, 0.1562, 0.0008], ["Ga", 0.4951, 0.4986, 0.0019], ["Ga", 0.6684, 0.8369, 0.0028], ["Ga", 0.4992, 0.001, 0.002], ["Ga", 0.661, 0.3319, 0.999], ["Ga", 0.8303, 0.6668, 0.9998], ["Ga", 0.8405, 0.178, 0.0005], ["N", 0.1568, 0.6597, 0.0102], ["N", 0.3306, 0.9958, 0.0148], ["N", 0.1621, 0.1672, 0.0137], ["N", 0.3348, 0.509, 0.0141], ["N", 0.4986, 0.8325, 0.0138], ["N", 0.4925, 0.3281, 0.0124], ["N", 0.6642, 0.6655, 0.0134], ["N", 0.8258, 0.0049, 0.016], ["N", 0.6663, 0.1686, 0.0133], ["N", 0.83, 0.5002, 0.0127], ["N", 0.995, 0.8393, 0.0113], ["N", 0.0101, 0.3356, 0.0146], ["Ga", 0.1648, 0.665, 0.0526], ["Ga", 0.3332, 0.9998, 0.0544], ["Ga", 0.1657, 0.1668, 0.0537], ["Ga", 0.3329, 0.5011, 0.0541], ["Ga", 0.4997, 0.8331, 0.0542], ["Ga", 0.4992, 0.3319, 0.0534], ["Ga", 0.6666, 0.6664, 0.054], ["Ga", 0.8329, 0.0012, 0.055], ["Ga", 0.6672, 0.167, 0.0536], ["Ga", 0.8332, 0.4999, 0.0533], ["Ga", 0.9993, 0.8349, 0.0529], ["Ga", 0.0018, 0.3336, 0.0542], ["N", 0.0, 0.5, 0.067], ["N", 0.1667, 0.8333, 0.067], ["N", 0.0, 0.0, 0.067], ["N", 0.1667, 0.3333, 0.067], ["N", 0.3333, 0.6667, 0.067], ["N", 0.3333, 0.1667, 0.067], ["N", 0.5, 0.5, 0.067], ["N", 0.6667, 0.8333, 0.067], ["N", 0.5, 0.0, 0.067], ["N", 0.6667, 0.3333, 0.067], ["N", 0.8333, 0.6667, 0.067], ["N", 0.8333, 0.1667, 0.067], ["Ga", 0.0, 0.5, 0.1075], ["Ga", 0.1667, 0.8333, 0.1075], ["Ga", 0.0, 0.0, 0.1075], ["Ga", 0.1667, 0.3333, 0.1075], ["Ga", 0.3333, 0.6667, 0.1075], ["Ga", 0.3333, 0.1667, 0.1075], ["Ga", 0.5, 0.5, 0.1075], ["Ga", 0.6667, 0.8333, 0.1075], ["Ga", 0.5, 0.0, 0.1075], ["Ga", 0.6667, 0.3333, 0.1075], ["Ga", 0.8333, 0.6667, 0.1075], ["Ga", 0.8333, 0.1667, 0.1075], ["N", 0.1667, 0.6667, 0.1207], ["N", 0.3333, 1.0, 0.1207], ["N", 0.1667, 0.1667, 0.1207], ["N", 0.3333, 0.5, 0.1207], ["N", 0.5, 0.8333, 0.1207], ["N", 0.5, 0.3333, 0.1207], ["N", 0.6667, 0.6667, 0.1207], ["N", 0.8333, 1.0, 0.1207], ["N", 0.6667, 0.1667, 0.1207], ["N", 0.8333, 0.5, 0.1207], ["N", 0.0, 0.8333, 0.1207], ["N", 1.0, 0.3333, 0.1207], ["Ga", 0.1667, 0.6667, 0.1612], ["Ga", 0.3333, 1.0, 0.1612], ["Ga", 0.1667, 0.1667, 0.1612], ["Ga", 0.3333, 0.5, 0.1612], ["Ga", 0.5, 0.8333, 0.1612], ["Ga", 0.5, 0.3333, 0.1612], ["Ga", 0.6667, 0.6667, 0.1612], ["Ga", 0.8333, 1.0, 0.1612], ["Ga", 0.6667, 0.1667, 0.1612], ["Ga", 0.8333, 0.5, 0.1612], ["Ga", 0.0, 0.8333, 0.1612], ["Ga", 1.0, 0.3333, 0.1612], ["N", 0.0, 0.5, 0.1745], ["N", 0.1667, 0.8333, 0.1745], ["N", 0.0, 0.0, 0.1745], ["N", 0.1667, 0.3333, 0.1745], ["N", 0.3333, 0.6667, 0.1745], ["N", 0.3333, 0.1667, 0.1745], ["N", 0.5, 0.5, 0.1745], ["N", 0.6667, 0.8333, 0.1745], ["N", 0.5, 0.0, 0.1745], ["N", 0.6667, 0.3333, 0.1745], ["N", 0.8333, 0.6667, 0.1745], ["N", 0.8333, 0.1667, 0.1745], ["Ga", 0.0, 0.5, 0.215], ["Ga", 0.1667, 0.8333, 0.215], ["Ga", 0.0, 0.0, 0.215], ["Ga", 0.1667, 0.3333, 0.215], ["Ga", 0.3333, 0.6667, 0.215], ["Ga", 0.3333, 0.1667, 0.215], ["Ga", 0.5, 0.5, 0.215], ["Ga", 0.6667, 0.8333, 0.215], ["Ga", 0.5, 0.0, 0.215], ["Ga", 0.6667, 0.3333, 0.215], ["Ga", 0.8333, 0.6667, 0.215], ["Ga", 0.8333, 0.1667, 0.215], ["N", 0.1667, 0.6667, 0.2282], ["N", 0.3333, 1.0, 0.2282], ["N", 0.1667, 0.1667, 0.2282], ["N", 0.3333, 0.5, 0.2282], ["N", 0.5, 0.8333, 0.2282], ["N", 0.5, 0.3333, 0.2282], ["N", 0.6667, 0.6667, 0.2282], ["N", 0.8333, 1.0, 0.2282], ["N", 0.6667, 0.1667, 0.2282], ["N", 0.8333, 0.5, 0.2282], ["N", 0.0, 0.8333, 0.2282], ["N", 1.0, 0.3333, 0.2282], ["H", 0.3333, 1.0, 0.2493], ["H", 0.1667, 0.1667, 0.2493], ["H", 0.3333, 0.5, 0.2493], ["H", 0.5, 0.8333, 0.2493], ["H", 0.6667, 0.6667, 0.2493], ["H", 0.6667, 0.1667, 0.2493], ["H", 0.8333, 0.5, 0.2493], ["H", 0.0, 0.8333, 0.2493], ["H", 1.0, 0.3333, 0.2493], ["O", 0.6606, 0.52, 0.6581], ["O", 0.9651, 0.0163, 0.9063], ["O", 0.3519, 0.3402, 0.927], ["O", 0.462, 0.6867, 0.8735], ["Zn", 0.8429, 0.0191, 0.7813], ["B", 0.3047, 0.6368, 0.9351], ["B", 0.4605, 0.604, 0.8952], ["O", 0.9904, 0.0727, 0.813], ["O", 0.3313, 0.2014, 0.791], ["B", 0.3465, 0.1099, 0.7748], ["O", 0.3315, 0.2699, 0.6158], ["O", 0.1848, 0.8567, 0.9623], ["O", 0.7615, 0.2927, 0.7081], ["B", 0.7811, 0.6966, 0.8481], ["O", 0.2845, 0.055, 0.632], ["O", 0.6367, 0.8309, 0.7198], ["B", 0.5967, 0.2326, 0.7797], ["O", 0.7935, 0.651, 0.9615], ["B", 0.9377, 0.0917, 0.8876], ["O", 0.5517, 0.9862, 0.7106], ["Zn", 0.3814, 0.4998, 0.6295], ["O", 0.4733, 0.122, 0.7684], ["O", 0.774, 0.2577, 0.9261], ["Zn", 0.0991, 0.0174, 0.7387], ["O", 0.611, 0.6428, 0.9064], ["Zn", 0.1189, 0.3109, 0.7664], ["O", 0.9298, 0.0645, 0.9673], ["B", 0.2672, 0.7307, 0.8146], ["B", 0.1179, 0.4804, 0.6312], ["B", 0.8573, 0.2918, 0.7805], ["B", 0.6477, 0.3056, 0.7038], ["O", 0.6832, 0.9422, 0.6768], ["B", 0.7169, 0.8392, 0.8216], ["O", 0.586, 0.3306, 0.7949], ["O", 0.9378, 0.4263, 0.7898], ["B", 0.3434, 0.9551, 0.9066], ["B", 0.9262, 0.0462, 0.8378], ["O", 0.4378, 0.2616, 0.836], ["O", 0.261, 0.2114, 0.6633], ["O", 0.1355, 0.8174, 0.6196], ["O", 0.1511, 0.9487, 0.8349], ["O", 0.7755, 0.7385, 0.7366], ["O", 0.6896, 0.8552, 0.7958], ["O", 0.14, 0.293, 0.6922], ["O", 0.0321, 0.5206, 0.6188], ["B", 0.0164, 0.5883, 0.6955], ["O", 0.9473, 0.914, 0.7661], ["O", 0.3736, 0.7331, 0.9586], ["O", 0.9822, 0.9298, 0.6616], ["B", 0.9477, 0.0031, 0.6423], ["O", 0.3296, 0.8565, 0.8028], ["Zn", 0.0923, 0.9852, 0.7987], ["O", 0.918, 0.7778, 0.8422], ["B", 0.0666, 0.6166, 0.9285], ["O", 0.8442, 0.2374, 0.6133], ["O", 0.8772, 0.0714, 0.6484], ["O", 0.8659, 0.1601, 0.8948], ["Zn", 0.6269, 0.6667, 0.9461], ["O", 0.1174, 0.2014, 0.7378], ["B", 0.6779, 0.5642, 0.6318], ["Zn", 0.9817, 0.6519, 0.6404], ["O", 0.2916, 0.2145, 0.8847], ["O", 0.3881, 0.6054, 0.9206], ["Zn", 0.148, 0.0639, 0.9037], ["B", 0.4208, 0.8748, 0.9487], ["B", 0.0827, 0.5005, 0.7953], ["O", 0.6719, 0.3317, 0.961], ["O", 0.6358, 0.8479, 0.6167], ["B", 0.4705, 0.045, 0.7061], ["O", 0.0038, 0.0123, 0.6173], ["B", 0.4526, 0.305, 0.8072], ["B", 0.7547, 0.0528, 0.6592], ["O", 0.1742, 0.4588, 0.7889], ["O", 0.7073, 0.8492, 0.9642], ["B", 0.6603, 0.5357, 0.6862], ["B", 0.3472, 0.4014, 0.951], ["B", 0.3457, 0.6836, 0.8619], ["O", 0.9339, 0.5951, 0.6768], ["Zn", 0.3, 0.8517, 0.765], ["O", 0.3249, 0.4575, 0.6682], ["O", 0.1019, 0.7405, 0.8579], ["O", 0.2354, 0.6524, 0.8799], ["B", 0.8996, 0.3315, 0.7103], ["B", 0.2422, 0.9874, 0.9516], ["B", 0.8414, 0.7742, 0.7619], ["B", 0.2401, 0.3127, 0.6748], ["O", 0.716, 0.2323, 0.775], ["O", 0.9127, 0.2091, 0.775], ["B", 0.2931, 0.181, 0.6376], ["B", 0.7704, 0.3019, 0.9523], ["O", 0.2618, 0.9974, 0.9226], ["B", 0.2519, 0.5304, 0.6765], ["B", 0.8445, 0.6041, 0.9409], ["Zn", 0.639, 0.5646, 0.7936], ["B", 0.21, 0.9169, 0.6397], ["O", 0.7874, 0.9437, 0.8412], ["O", 0.4042, 0.4589, 0.884], ["O", 0.0685, 0.6814, 0.9047], ["O", 0.4894, 0.9872, 0.9644], ["O", 0.7029, 0.1402, 0.6528], ["B", 0.3469, 0.3332, 0.899], ["Zn", 0.3334, 0.0857, 0.8522], ["B", 0.0404, 0.1955, 0.7122], ["O", 0.4769, 0.498, 0.9635], ["B", 0.0177, 0.9665, 0.6884], ["O", 0.9561, 0.5828, 0.9468], ["B", 0.8016, 0.1541, 0.9189], ["O", 0.6513, 0.2738, 0.6198], ["Zn", 0.4343, 0.4317, 0.8461], ["O", 0.5603, 0.5346, 0.6164], ["O", 0.9942, 0.1166, 0.8614], ["B", 0.1375, 0.6918, 0.8799], ["O", 0.732, 0.601, 0.8696], ["O", 0.8093, 0.6311, 0.6194], ["O", 0.301, 0.727, 0.7405], ["O", 0.1442, 0.7123, 0.7043], ["O", 0.2027, 0.8645, 0.665], ["O", 0.0014, 0.4722, 0.7095], ["O", 0.7519, 0.0389, 0.936], ["O", 0.1314, 0.6291, 0.8078], ["O", 0.2251, 0.9922, 0.7662], ["B", 0.201, 0.8812, 0.6936], ["B", 0.6885, 0.7411, 0.7171], ["B", 0.6226, 0.921, 0.7022], ["O", 0.3901, 0.6821, 0.6176], ["O", 0.6505, 0.4322, 0.703], ["O", 0.5182, 0.1859, 0.7031], ["O", 0.9798, 0.0461, 0.7031], ["O", 0.0955, 0.9176, 0.7032], ["O", 0.2243, 0.3646, 0.9635], ["B", 0.7321, 0.218, 0.6286], ["O", 0.36, 0.9793, 0.8801], ["O", 0.272, 0.1063, 0.9647], ["O", 0.4629, 0.4442, 0.8076], ["B", 0.0581, 0.8218, 0.8455], ["O", 0.1632, 0.5792, 0.9357], ["O", 0.3914, 0.8778, 0.9214], ["B", 0.5018, 0.8236, 0.6188], ["O", 0.3276, 0.9601, 0.7075], ["O", 0.8137, 0.6788, 0.7815], ["B", 0.8039, 0.9848, 0.9543], ["O", 0.2941, 0.6095, 0.6993], ["O", 0.3425, 0.7038, 0.8349], ["O", 0.4667, 0.9255, 0.6164], ["O", 0.6524, 0.6499, 0.6953], ["B", 0.7099, 0.6097, 0.8967], ["O", 0.1554, 0.5262, 0.6582], ["O", 0.7882, 0.5828, 0.9152], ["O", 0.9302, 0.229, 0.7152], ["O", 0.8754, 0.3172, 0.9712], ["O", 0.6828, 0.7038, 0.832], ["B", 0.249, 0.6835, 0.7159], ["O", 0.1745, 0.4093, 0.6178]]}, "definitions": "The barrier for holes is the channel's valence edge less the insulator's, and that for electrons is the insulator's conduction edge less the channel's. By our own rule, the glass's valence edge passes over one filled level for every 20 anions, which in oxides usually puts it 0.2 to 0.7 eV under the highest, and with nitrogen can put it further. Its conduction edge passes over up to as many empty levels that are spread over fewer than ten atoms.", "run_times": ["r²SCAN and HSE06 on the channel's crystal (4 atoms): 11 s on 16 vCPUs (Intel Xeon).", "melt, quench and vibrations of the glass with PET-MAD, 6 runs (132 atoms): 1,327 to 2,971 s each on 4 vCPUs (AMD EPYC, Intel Xeon).", "r²SCAN relaxation of the glass in the DFT code, 6 runs (132 atoms): 280 to 885 s each on 16 vCPUs (Intel Xeon).", "levels of the glass in the DFT code, once with HSE06 and twice with dielectric-dependent PBE0, 6 runs (132 atoms): 388 to 626 s each on 16 vCPUs (Intel Xeon).", "melt and quench of the insulator on the channel with PET-MAD, 10 runs (321 atoms): 849 to 1,729 s each on 16 vCPUs (AMD EPYC, Intel Xeon).", "r²SCAN relaxation of the stack in the DFT code, 10 runs (411 atoms): 554 to 1,565 s each on 16 vCPUs (Intel Xeon)."]}